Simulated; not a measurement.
{"title": "The residual resistivity of amorphous Rh35Ti65", "composition, at.%": {"Rh": 35.0, "Ti": 65.0}, "series": ["The residual resistivity of amorphous Rh–Ti"], "method": "The Kubo–Greenwood formula, summed by our own script on the levels and velocities of plane-wave PAW DFT in VASP 6.6.1, in r²SCAN, PBEsol and LDA, all on structures that PBEsol relaxed at 400 eV on 2×2×2 k-points. Each method has one self-consistent run on each cell, on 8 other inequivalent k-points, at 400 eV, with a Gaussian smearing of 0.1 eV and the PBE PAW datasets Ti_pv and Rh. The runs have no spin, and no moments were tried. A periodic cell conducts perfectly by itself, so each one's conductivity, as a mean over directions, was summed with an added scattering rate η of 0.1 to 0.5 eV (a Lorentzian's half width), and fitted to 1/(ρ + aη) + cη. The result is the cells' mean ρ, and the extrapolation is our own. The atoms are at rest, so it leaves out phonons, as well as grain boundaries, surfaces, spin–orbit coupling and localisation beyond the cell.", "structures found by": "Three glasses of 140 atoms in a cube were quenched on the learned potential PET-MAD-XS, which has no spin, with every mass set to 40 u. Each random packing was held at 3200 K for 4 ps, cooled to 960 K at a fixed volume, in 20 ps, and then further at zero pressure. The learned potential PET-MAD relaxed its atoms, and PBEsol then relaxed those and its volume. That is a far faster quench than any real one, and a deposited film may be less dense, differently ordered, partly crystalline or of several phases.", "our tests": "We haven't tested the size of the glass's cell, or the speed of its quench.", "lab check": "This method missed its lab check on glasses. r²SCAN (or PBEsol, for one with moments) was off by a factor of 1.5 on average, where our limit for passing is 1.35, against the measured resistivities of 14 amorphous alloys of transition metals with Si, Al or N. It was too low for 12 of them, and sevenfold too low for the richest in Si. It also put two of Ti with Si in the wrong order, among three pairs that differ only in composition. All were of two elements, only one had N, and none had Cu, Ru, Rh, Ir, B, C, O or two transition metals.", "results": {"r²SCAN": {"the residual resistivity, in µΩ·cm": 165, "the same from each cell alone, µΩ·cm": [163, 164, 169], "the same from η of 0.2 to 0.6 eV, µΩ·cm": 164, "states at the Fermi level, per eV and atom": 1.0}, "PBEsol": {"the residual resistivity, in µΩ·cm": 149, "the same from each cell alone, µΩ·cm": [148, 147, 152], "the same from η of 0.2 to 0.6 eV, µΩ·cm": 149, "states at the Fermi level, per eV and atom": 1.1}, "LDA": {"the residual resistivity, in µΩ·cm": 145, "the same from each cell alone, µΩ·cm": [144, 144, 148], "the same from η of 0.2 to 0.6 eV, µΩ·cm": 145, "states at the Fermi level, per eV and atom": 1.1}}, "the methods' range, as % of their mean": 13, "each element's rough share of the states at the Fermi level within the atoms' spheres, in r²SCAN, %": {"Rh": 23, "Ti": 77}, "the relaxed cells, in PBEsol": {"density, g/cm³": 7.19, "shortest and typical distance from an atom of the first element to the nearest of the second, Å": {"Rh–Rh": [2.53, 2.78], "Rh–Ti": [2.31, 2.47], "Ti–Ti": [2.49, 2.73]}}, "the first cell": {"vectors, Å": [[12.948, 0.0, 0.0], [0.0, 12.948, 0.0], [0.0, 0.0, 12.948]], "atoms, Å": [["Ti", 4.5, 0.93, 4.02], ["Ti", 5.83, 11.45, 10.86], ["Ti", 7.8, 4.75, 12.43], ["Ti", 10.32, 3.77, 5.77], ["Ti", 7.8, 10.74, 9.23], ["Ti", 5.23, 6.41, 12.36], ["Ti", 4.99, 5.18, 3.39], ["Ti", 11.73, 8.33, 6.73], ["Ti", 1.53, 0.88, 3.52], ["Ti", 9.56, 6.58, 5.84], ["Ti", 3.96, 12.91, 9.6], ["Ti", 10.61, 9.38, 12.64], ["Ti", 3.18, 5.61, 1.28], ["Ti", 8.73, 1.03, 2.42], ["Ti", 10.17, 1.41, 0.05], ["Ti", 10.87, 2.82, 2.77], ["Ti", 8.28, 11.49, 6.25], ["Ti", 5.56, 3.19, 5.85], ["Ti", 3.52, 3.46, 7.67], ["Ti", 11.43, 7.98, 9.74], ["Ti", 3.65, 0.86, 6.58], ["Ti", 7.26, 5.09, 5.32], ["Ti", 5.5, 1.72, 11.65], ["Ti", 9.78, 11.89, 11.02], ["Ti", 10.73, 8.26, 3.95], ["Ti", 9.67, 0.79, 5.2], ["Ti", 3.02, 3.17, 4.84], ["Ti", 9.69, 11.3, 3.66], ["Ti", 1.76, 5.42, 3.69], ["Ti", 4.51, 4.28, 10.28], ["Ti", 12.77, 7.31, 12.28], ["Ti", 6.51, 0.79, 6.37], ["Ti", 0.68, 6.58, 8.29], ["Ti", 12.29, 6.08, 5.28], ["Ti", 5.39, 10.99, 0.53], ["Ti", 5.41, 3.73, 0.93], ["Ti", 6.96, 8.74, 1.6], ["Ti", 10.22, 3.87, 8.57], ["Ti", 8.88, 8.11, 8.01], ["Ti", 10.3, 10.4, 8.47], ["Ti", 9.15, 6.11, 10.05], ["Ti", 6.47, 9.69, 7.07], ["Ti", 11.9, 3.7, 12.81], ["Ti", 12.1, 5.57, 2.3], ["Ti", 3.49, 11.06, 7.37], ["Ti", 1.32, 12.92, 11.28], ["Ti", 0.91, 9.98, 5.59], ["Ti", 2.27, 10.09, 3.16], ["Ti", 5.58, 0.79, 1.5], ["Ti", 7.22, 11.48, 2.3], ["Ti", 7.15, 0.55, 9.49], ["Ti", 7.78, 10.05, 12.27], ["Ti", 7.88, 4.27, 2.62], ["Ti", 4.49, 8.07, 7.34], ["Ti", 11.41, 1.63, 7.2], ["Ti", 4.28, 5.65, 5.74], ["Ti", 2.86, 10.37, 11.01], ["Ti", 5.33, 11.39, 5.09], ["Ti", 11.2, 11.38, 5.93], ["Ti", 1.29, 11.94, 1.08], ["Ti", 12.85, 3.57, 4.55], ["Ti", 12.65, 4.1, 7.43], ["Ti", 8.31, 2.52, 7.28], ["Ti", 12.62, 10.49, 10.68], ["Ti", 9.67, 11.73, 0.94], ["Ti", 5.77, 5.4, 7.99], ["Ti", 2.13, 5.65, 11.02], ["Ti", 2.73, 7.83, 12.41], ["Ti", 3.94, 7.48, 10.01], ["Ti", 12.07, 10.3, 2.18], ["Ti", 12.17, 5.28, 10.35], ["Ti", 4.36, 8.04, 1.63], ["Ti", 1.89, 7.45, 5.96], ["Ti", 6.73, 8.25, 9.87], ["Ti", 7.38, 3.49, 9.66], ["Ti", 12.26, 2.67, 9.74], ["Ti", 0.93, 3.25, 1.94], ["Ti", 7.94, 7.28, 3.77], ["Ti", 10.32, 6.4, 12.31], ["Ti", 0.83, 12.63, 6.44], ["Ti", 9.28, 6.73, 1.61], ["Ti", 2.83, 1.49, 0.58], ["Ti", 1.53, 1.41, 8.68], ["Ti", 12.01, 12.62, 8.96], ["Ti", 1.35, 7.81, 1.72], ["Ti", 11.62, 0.18, 2.36], ["Ti", 1.93, 9.09, 8.37], ["Ti", 7.52, 12.79, 12.61], ["Ti", 5.49, 8.05, 4.47], ["Ti", 9.8, 1.51, 9.68], ["Ti", 1.16, 2.9, 11.6], ["Rh", 12.66, 10.32, 7.89], ["Rh", 3.21, 2.03, 10.51], ["Rh", 7.5, 2.45, 0.83], ["Rh", 11.65, 7.9, 1.51], ["Rh", 3.79, 12.52, 12.29], ["Rh", 2.73, 12.0, 4.93], ["Rh", 9.33, 12.83, 7.97], ["Rh", 9.37, 8.93, 10.53], ["Rh", 7.31, 9.88, 4.26], ["Rh", 7.84, 7.45, 12.34], ["Rh", 11.91, 11.85, 12.91], ["Rh", 0.93, 5.32, 0.35], ["Rh", 4.91, 10.06, 2.92], ["Rh", 10.99, 6.16, 7.88], ["Rh", 3.27, 6.04, 8.19], ["Rh", 3.37, 3.86, 12.53], ["Rh", 8.3, 5.3, 7.76], ["Rh", 6.89, 7.33, 6.46], ["Rh", 6.44, 6.22, 1.63], ["Rh", 0.56, 9.65, 12.85], ["Rh", 8.21, 2.71, 4.77], ["Rh", 6.04, 2.68, 3.31], ["Rh", 3.08, 10.05, 0.71], ["Rh", 4.81, 9.8, 9.25], ["Rh", 1.11, 8.09, 10.38], ["Rh", 1.64, 11.84, 8.96], ["Rh", 10.01, 3.87, 11.16], ["Rh", 11.87, 0.83, 11.19], ["Rh", 3.12, 7.43, 3.63], ["Rh", 9.31, 9.37, 2.07], ["Rh", 0.09, 11.68, 3.97], ["Rh", 3.55, 9.41, 5.47], ["Rh", 5.74, 12.07, 7.94], ["Rh", 12.02, 1.18, 4.72], ["Rh", 7.21, 0.03, 4.17], ["Rh", 0.17, 1.33, 0.59], ["Rh", 1.59, 4.09, 9.24], ["Rh", 3.44, 3.03, 2.42], ["Rh", 5.23, 8.94, 11.98], ["Rh", 1.69, 4.93, 6.26], ["Rh", 3.55, 12.37, 2.24], ["Rh", 9.78, 4.15, 1.01], ["Rh", 6.58, 5.77, 10.37], ["Rh", 5.44, 2.13, 8.54], ["Rh", 9.31, 9.19, 5.85], ["Rh", 1.2, 2.17, 6.36], ["Rh", 0.29, 8.06, 3.96], ["Rh", 10.06, 5.2, 3.77], ["Rh", 8.11, 1.95, 11.38]]}, "run_times": ["melting and quenching, on the learned potential PET-MAD-XS, 3 runs (140 atoms): 625 to 1,367 s each on 4 vCPUs (AMD EPYC, Intel Xeon).", "relaxations with the learned potential PET-MAD, and not DFT, 3 runs (140 atoms): 50 to 57 s each on 4 vCPUs (AMD EPYC).", "PBEsol relaxation, in VASP, 8 runs (140 atoms): 353 to 4,023 s each on 32 vCPUs (AMD EPYC, Intel Xeon).", "r²SCAN single point with optical matrix elements, in VASP, 3 runs (140 atoms): 1,911 to 3,112 s each on 32 vCPUs (AMD EPYC).", "PBEsol single point with optical matrix elements, in VASP, 3 runs (140 atoms): 1,723 to 2,552 s each on 32 vCPUs (AMD EPYC, Intel Xeon).", "LDA single point with optical matrix elements, in VASP, 3 runs (140 atoms): 1,265 to 2,538 s each on 32 vCPUs (AMD EPYC, Intel Xeon)."]}